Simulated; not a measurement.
{"formula": "ZrOsP", "space_group": "Pnma", "property": "plasma frequency and Fermi velocity", "method": {"name": "r²SCAN", "program": "Our DFT code and BoltzTraP2 26.3.1", "known_error": "In our tests on 28 metals, its plasma frequencies missed the measured ones by 13% in the median and were mostly too high, most of all in the magnets Fe and FeSn, at 1.7 and 2.6 times the measured."}, "notes": ["BoltzTraP2 interpolated the bands from 495 irreducible k-points. The sums over the Fermi surface are at 300 K, without spin–orbit coupling. The plasma frequency is Drude's, unscreened. All electrons are taken to have one mean free path λ, which isn't calculated. Correlations that make electrons heavier are left out."], "structure": {"cell": {"a": 6.457, "b": 3.913, "c": 7.3}, "sites": [["Zr", "4c", 0.0195, 0.25, 0.1789], ["Os", "4c", 0.1522, 0.25, 0.561], ["P", "4c", 0.2781, 0.25, 0.8777]], "relaxed_in": "r²SCAN", "starting_structure": "a calculated one from the Materials Project"}, "values": {"plasma_frequency_eV": 2.98, "rms_fermi_velocity_1e5_m_per_s": 3.06, "resistivity_times_mean_free_path_1e-16_ohm_m2": 18.7, "lowest_plasma_frequency_eV": 2.61, "highest_plasma_frequency_eV": 3.52, "resistivity_times_mean_free_path_along_best_axis_1e-16_ohm_m2": 14.8, "resistivity_times_mean_free_path_along_worst_axis_1e-16_ohm_m2": 23.4}, "ground_state": {"method": "r²SCAN", "program": "our DFT code", "energy_above_hull_meV_per_atom": 11, "magnetic_order": "none"}, "notes_on_the_results": {"notes": ["The plasma frequency is 3.52 eV along c, 2.72 along b and 2.61 along a, with a root mean square of 2.98. On their own k-mesh, these sums have 0.56 states per eV and atom at the Fermi level.", "The resistivity times λ is 14.8 × 10⁻¹⁶ Ω m² along c, 19.9 along b and 23.4 along a, with a harmonic mean of 18.7.", "The remaining notes are on the crystal's structure and ground state.", "An estimate puts this formula's other structure higher. It rests on a stored DFT result in VASP's r²SCAN, shifted by a fit to the scale of our DFT code's r²SCAN. Only the shift depends on a structure that a learned potential relaxed."]}, "run_times": {"this_property": ["Our DFT code, r²SCAN single point with band energies, 5 runs (12 atoms, 240 k-points): from 12 s (bands at 84 k-points) to 17 s (bands at 495 k-points) on 16 vCPUs (AMD EPYC), summing to 69 s.", "BoltzTraP2, band interpolation and Boltzmann transport, 3 runs (12 atoms): from 3 s (4 bands, 84 irreducible k-points) to 3 s (5 bands, 495 irreducible k-points) on 4 vCPUs (AMD EPYC), summing to 9 s.", "Together these used 19 vCPU-minutes."]}}